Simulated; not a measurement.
{"formula": "Ga2O3", "space_group": "C2/m", "property": "point defect", "of": {"defect": "Er on Ga's site", "site": ["Ga", "4i", 0.3413, 0, 0.1855]}, "method": {"name": "r²SCAN supercell at one k-point, searched from several starting structures in PBEsol, corrected for its size, and set against HSE06's band edges, with the energies of the states that are stable or nearly so from a larger supercell of 160 atoms, with the 4f electrons of Er held in the core, as many as Er³⁺ has", "program": "VASP 6.6.1, with our DFT code for the band edges and the permittivity, and pydefect 0.10.1 for the correction", "known_error": "This sort of defect wasn't checked systematically, but donors' levels deeper than 0.1 eV were 0.4 eV from measured ones on average, and anion vacancies' 0.6 eV; any level at which the 4f shell of Er gains or loses an electron is missing, and so is any charge that needs one; formation energies were 0.5 eV off for Schottky and Frenkel pairs, nearly all in halides, and a like calculation of neutral oxygen vacancies was 0.8 eV off; those tests had no larger supercell."}, "notes": ["The 4f electrons of Er are held in the core, so any band edge, level or trapping that they would bring is left out.", "O₂ is taken as no richer than at 1000 K and 1 bar, and all else is at 0 K.", "An electron that might trap itself beside it wasn't sought. Only the nearest neighbours are listed, so longer bonds may be left out. An element's sites are numbered in the order in which the structure lists them. HSE06 often makes so wide a gap too narrow, by a few tenths of an eV or, in the widest, by over 2 eV, so levels may lie further from one edge or both than is given, and one just inside the true gap may be missed. The edges' error also passes into the formation energies of charged states, and of those with a shallow or localised carrier.", "The remaining notes are on the crystal's structure and ground state.", "The gap in r²SCAN is typically 20 to 30% too narrow, by our tests."], "caution": "Some of these results are doubtful; see the notes after them.", "structure": {"cell": {"a": 12.255, "b": 3.039, "c": 5.808, "beta": 103.81}, "sites": [["Ga", "4i", 0.0905, 0, 0.2948], ["Ga", "4i", 0.3413, 0, 0.1855], ["O", "4i", 0.1642, 0, 0.6092], ["O", "4i", 0.1733, 0, 0.0635], ["O", "4i", 0.4963, 0, 0.7562]], "relaxed_in": "r²SCAN", "starting_structure": "a measured one from the Crystallography Open Database"}, "values": {"host_band_gap_eV": 4.18, "stable_charges": [0], "transition_levels": [], "formation_energy_with_fermi_level_at_valence_band_top_eV": {"0": 1.25}, "formation_energy_with_fermi_level_in_mid_gap_eV": 1.25, "growth_for_these_energies": {"favours_the_defect": "most", "chemical_potentials_from_elements_at_0_K_eV": {"Er": -5.28, "Ga": -0.18}, "in_equilibrium_with": ["solid Er₃Ga₅O₁₂ from the Materials Project"]}}, "ground_state": {"method": "r²SCAN", "program": "our DFT code", "energy_above_hull_meV_per_atom": 0, "magnetic_order": "none"}, "notes_on_the_results": {"notes": ["Charges from +2 to −2 were calculated, in a supercell of 80 atoms whose images lie 9.5 Å apart. There, at one mean-value k-point, away from Γ, VASP relaxed 60 defect structures with PBEsol, and then, with r²SCAN, the best at each charge that the defect held. A relaxation stops, often at its first step in the second functional, once it is predicted to gain under 4 meV more in the first or 8 meV in the second, and that gain is counted. One that runs out of steps may have up to 50 meV left. The size correction (after Kumagai and Oba) uses a static permittivity of 10.0 to 12.4 by axis. Each of two sites of Ga had its own search through the charges. The numbers here are for the site Ga2, on which the defect costs least in r²SCAN, to within 0.1 eV, in mid-gap.", "Aligned by the mean electrostatic potential, HSE06's valence-band top lies 0.85 eV below r²SCAN's, and its conduction-band bottom 0.33 eV above r²SCAN's, whose gap is 3.00 eV with the supercell's settings. Unless it is said below, a deep level stays put while those edges move, so its depth changes by that edge's shift.", "With r²SCAN, VASP also relaxed the states that are stable or nearly so in a larger supercell, of 160 atoms whose images lie 12.2 Å apart, and corrected them likewise. That changed their energies by −0.02 eV at +1 with the hole trapped and −0.03 eV at 0. The results include those changes, while the structures, the relaxation that follows a capture and any other state's energy are the first cell's. Counting from the valence-band top, the first cell alone gave (+1/0) at 0.67 eV. Not all of that is settled.", "At a charge of 0, it has 6 O at 2.13 to 2.28 Å, where Ga had 6 O at 1.94 to 2.08 Å. At a charge of +1 the defect has the localised hole. 74% of its orbital is on one O, with 7% on another O nearby. The first O's 3 bonds to Ga, of 1.83 to 1.93 Å, lengthen by between 0.08 and 0.17 Å.", "The following capture's numbers are only for information, and aren't settled, since the energy of one of its two charges isn't. At a charge of +1 the defect can capture an electron from the conduction-band bottom, which frees 3.52 eV. The atoms then move, by 2.5 amu^½ Å in mass-weighted distance, and give 1.13 eV to phonons, so the emission peaks at 2.39 eV. Of that relaxation, 0.34 eV is the correction for the cell's size, mostly for the ions' polarisation beyond it. The motion and its forces are only those within the cell. By the forces that set off that motion, the phonons' mean energy is 53 meV, and so the Huang–Rhys factor is 21. That makes the band 0.57 eV wide at half its height in the cold, and 0.65 eV at 300 K. The two states' parabolas cross 1.3 eV up, which is the classical barrier to capture without light. Any error in HSE06's gap passes into these energies.", "The levels on the other site are only for information, and are from r²SCAN's energies in the first supercell, counted from HSE06's valence-band top. On Ga1 it costs 0.84 eV more in mid-gap, and has (+1/0) at 0.80 eV.", "A hole traps itself beside it by 0.66 eV, and in the perfect crystal by 0.67 eV, so the defect hardly binds it, and the energy and levels at a charge of +1 aren't counted.", "These numbers aren't settled, and are only for information. With the Fermi level at the valence-band top, the formation energy came out at 1.60 eV at a charge of +2 and 0.60 eV at +1. A localised carrier's energy is from an orbital of the distorted cell without it, and moves with its band edge from r²SCAN to HSE06. Counted from the valence-band top, the runs put the level (+1/0) at 0.66 eV.", "This defect has settled charges or levels only in r²SCAN, so no other functional confirms them. The defect wasn't calculated in DD-RSH-CAM.", "Across a series of dopants on Ga's site in this crystal, r²SCAN and HSE06 agree on the trend of the levels that both give as values. Among 8 dopants, 25 pairs of those levels have the same charges and lie at least 5% of the gap apart in some functional, and both put 25 of these pairs in the same order. That leaves out any level that one of them doesn't settle, on which they may agree less. On whether a dopant can turn positive, negative, both or neither anywhere in the gap, they agree for 9 of the 10 whose stable charges both give. DD-RSH-CAM has too few of those levels to be compared."]}, "run_times": {"this_property": ["Our DFT code, r²SCAN single point (10 atoms, 96 k-points): 14 s on 4 vCPUs (Intel Xeon).", "Our DFT code, HSE06 single point with band energies (10 atoms, 72 k-points, bands at 5 k-points): 32 s on 16 vCPUs (Intel Xeon).", "Our DFT code, r²SCAN single point with band energies (10 atoms, 200 k-points, bands at 4 k-points): 5 s on 4 vCPUs (Intel Xeon).", "Our DFT code, r²SCAN DFPT Γ-point phonons, permittivity and Born charges with their ground state (10 atoms, 96 k-points, further k-points of its own for the field's response): 20 s on 16 vCPUs (Intel Xeon).", "pydefect, finite-size charge corrections, 64 runs: 2 to 4 s each on 4 vCPUs, summing to 2.8 min.", "Its runs, timed or not, include those on the perfect crystal, and any on an element, but not those behind its hull of competing phases."]}}